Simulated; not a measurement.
{"formula": "Ba6ZnAl", "space_group": "I4/mmm", "property": "surface energy and work function", "of": {"face": "(1 0 1)", "termination": "half a plane of Zn, with Ba at 0.49 Å beneath it as cut"}, "method": {"name": "r²SCAN on a slab", "program": "dft", "known_error": "In our r²SCAN tests on four faces of Fe and Ni, work functions were 0.25 to 1.0 eV too low, and Fe's mean surface energy matched measurement; other magnets' are untested."}, "notes": ["The slab was started in the crystal's magnetic order, and no other was tried at the face.", "The surface stress is rough: in our test on one face of a metal, it went from 0.8 to 1.9 N/m with the mesh and the thickness.", "The cut leaves half of one plane on each side, and a face that ends in a whole plane can have very different values.", "The cut breaks 15.8 Ba–Ba (3.81 to 4.84 Å), 5.8 Ba–Zn (3.55 Å) and 2.9 Ba–Al (3.55 Å) bonds per nm², for the two new faces together.", "The slab is bare and stoichiometric. A learned potential (PET-OMat) chose its cut and starting positions, from which r²SCAN relaxed it, with its middle held. A reconstruction may have been missed, and no other thickness was tried.", "The remaining notes are on the crystal's structure and ground state.", "r²SCAN can give a metal moments that are too large, or that the real one lacks, and can choose the wrong order."], "caution": "Some of these results are doubtful; see the notes after them.", "values": {"surface_energy_J_per_m2": 0.4, "work_function_eV": 2.23, "tensile_surface_stress_averaged_over_directions_N_per_m": 0.4, "outer_atoms_move_out_from_slab_middle_A": {"Zn": -0.56}}, "structure": {"cell": {"a": 5.98, "c": 22.448}, "sites": [["Ba", "4e", 0, 0, 0.2545], ["Ba", "8g", 0, 0.5, 0.0849], ["Zn", "2a", 0, 0, 0], ["Al", "2b", 0, 0, 0.5]], "relaxed_in": "r²SCAN", "starting_structure": "a calculated one from the Alexandria database", "slab": {"atoms": 32, "thickness_A": 11.6, "surface_cell": {"a": 11.99, "b": 11.96, "gamma": 75.6}}}, "ground_state": {"method": "r²SCAN", "program": "dft", "energy_above_hull_meV_per_atom": 34, "magnetic_order": "ferromagnetic", "kind_of_order_is_decided_in_this_method": false}, "notes_on_the_results": {"notes": ["Relaxing forms new Ba–Zn bonds of 3.48 Å in place of severed ones.", "It moves Zn atoms by up to 1.7 Å, so the values are of a face that has rearranged, and may no longer end as it was cut.", "The atoms of so soft a crystal can stay where the learned potential left them, with forces under the limit, so the outer atoms' moves are unsure.", "Another cut of this face gives 0.41 J/m², as the mean of its two sides.", "Another cut of this face gives 0.4 J/m², as the mean of its two sides.", "The remaining notes are on the crystal's structure and ground state.", "The magnetic order is undecided, since a rougher run with opposed spins, which are slight within the atomic spheres, ended near or below parallel spins and wasn't followed up."]}, "run_times": {"this_property": ["The learned potential PET-OMat, first guess at the structure, which DFT may not use (8 atoms): 7 s on 4 vCPUs (Intel Xeon).", "The learned potential PET-OMat, screening and relaxations of candidate slabs, 3 runs (at most 96 atoms): from 52 s (1 face) to 5.2 min (14 faces) on 16 vCPUs (AMD EPYC), summing to 7.1 min.", "r²SCAN relaxation in a fixed cell, 7 runs (spin-polarised, cell with vacuum): from 42 s (8 atoms, 49 k-points, 5 steps) to 27 min (48 atoms, 12 k-points, 7 steps) on 16 vCPUs, summing to 77 min.", "r²SCAN single point (8 atoms, 100 k-points, spin-polarised, cell with vacuum): 3.4 min on 4 vCPUs (Intel Xeon).", "r²SCAN single point, 10 runs (spin-polarised): from 84 s (8 atoms, 600 k-points) to 18 min (48 atoms, 20 k-points, cell with vacuum) on 16 vCPUs, summing to 64 min.", "Together these used 40 vCPU-hours.", "These runs were for 6 cuts of its faces together."]}}